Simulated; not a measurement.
{"formula": "La2Pd6Ge", "space_group": "C2/m", "property": "Bader charges", "method": {"name": "r²SCAN, with Bader's analysis of the density", "program": "our DFT code", "known_error": "In our tests on over 100 crystals, our DFT code's and VASP's mean charges of an element differed by 0.01 e in the median, and by about 0.3 e at most, in perchlorates, where our DFT code's match a calculation with all the electrons."}, "notes": ["Sites are numbered by element in the order of the structure's list, and are given only where an element's atoms differ by 0.05 e or more.", "A Bader charge is not an oxidation state: in a salt it's usually smaller, and in an alloy it also counts how the atoms share the space.", "Our own script averages the atoms' charges, and gives any maximum of the density on a bond between two like atoms of a non-metal or metalloid to those atoms.", "Electrons between the atoms, as in an electride, count as an atom's unless the density has a maximum there."], "values": {"mean_charges_e": {"La": 1.56, "Pd": -0.54, "Ge": 0.13}, "charges_of_unlike_sites_e": {"Pd1": -0.5, "Pd2": -0.57}, "mean_basin_volumes_Å3": {"La": 20.4, "Pd": 19.1, "Ge": 15.5}}, "structure": {"cell": {"a": 9.948, "b": 5.709, "c": 6.214, "beta": 104.01}, "sites": [["La", "4i", 0.3628, 0, 0.1763], ["Pd", "4i", 0.1199, 0, 0.6915], ["Pd", "8j", 0.1374, 0.2554, 0.3124], ["Ge", "2a", 0, 0, 0]], "relaxed_in": "r²SCAN", "starting_structure": "a calculated one from the Alexandria database"}, "ground_state": {"method": "r²SCAN", "program": "our DFT code", "energy_above_hull_meV_per_atom": 40, "magnetic_order": "none"}, "notes_on_the_results": {"notes": ["The remaining notes are on the crystal's structure and ground state.", "Another structure of this formula, one built by analogy with a form of La₂Pd₆Be, in space group R-3m, lies 37 meV per atom below the crystal."]}, "run_times": {"this_property": ["Our DFT code, r²SCAN single point with Bader charges (9 atoms, 540 k-points): 12 s on 16 vCPUs (AMD EPYC)."]}}